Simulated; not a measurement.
{"formula": "MgGa2H2F6", "space_group": "P-3m1", "property": "relaxed structure and formation energy", "method": {"name": "r²SCAN+rVV10", "program": "dft", "known_error": "On layered crystals in our tests, it missed measured formation enthalpies by 0.08 eV per atom and volumes by 1.9% on average; but in 131 F-rich crystals, r²SCAN+rVV10, mostly without a U, made every volume smaller than the measured one, by 6% on average. Its competing phases and elements may have used any of our builds. Put on one zero, their energies agreed within 0.13 meV per atom in nine of ten, but about one magnetic run in fifty ended in another state."}, "notes": ["A learned potential took the relaxation's first steps, and DFT finished it. No distortion of lower symmetry was looked for, except any that an order of spins or orbitals brings, so the crystal may be unstable against one.", "The hull is built from a list of measured and predicted phases of these elements, in the same method. Most of those were relaxed by a learned potential and then loosely by DFT, which in a few left the potential's cell as it was.", "The formation energy is relative to hcp Mg, α-Ga, H₂ molecules and F₂ molecules.", "Our list of phases has no other structure of this formula, so none was compared.", "The gap of a halide in r²SCAN+rVV10 is typically 25 to 35% too narrow, by our tests."], "structure": {"cell": {"a": 5.585, "c": 5.748}, "sites": [["Mg", "1a", 0, 0, 0], ["Ga", "2d", "1/3", "2/3", 0.3383], ["H", "2d", "1/3", "2/3", 0.6032], ["F", "6i", 0.1662, 0.8338, 0.1977]], "relaxed_in": "r²SCAN+rVV10", "before_relaxation": {"source": "a calculated one, made by putting other elements into a structure from the Materials Project or the Crystallography Open Database and relaxing it with the learned potential PET-OMat", "space_group": "P-3m1", "cell": {"a": 5.681, "c": 6.757}, "sites": [["Mg", "1a", 0, 0, 0], ["Ga", "2d", "1/3", "2/3", 0.294], ["H", "2d", "1/3", "2/3", 0.5201], ["F", "6i", 0.166, 0.834, 0.1725]]}}, "values": {"formation_energy_eV_per_atom": -2.404, "energy_above_hull_meV_per_atom": 81, "cohesive_energy_eV_per_atom": 4.03, "band_gap_eV": 6.58, "gap_is_direct": false, "least_direct_gap_eV": 6.75, "density_g_per_cm3": 2.99, "volume_Å3_per_atom": 14.12, "magnetic_order": "none", "dimensions_of_bonding": 2, "is_polar": false, "nearest_neighbours_Å": {"Ga–H": 1.52, "Ga–F": 1.81, "Mg–F": 1.97}, "neighbours": {"Mg": "6 F at 1.97 Å [MgF₆ octahedron]", "Ga": "1 H at 1.52 Å and 3 F at 1.81 Å [GaHF₃ tetrahedron, angles 102 to 117°]", "H": "1 Ga at 1.52 Å", "F": "1 Ga at 1.81 Å and 1 Mg at 1.97 Å"}, "shortest_distances_of_other_pairs_Å": {"Ga–Ga": 3.72, "Mg–Ga": 3.77}, "lowest_mixture_of_other_formulas": [{"formula": "GaF3", "space_group": "R-3c", "share_of_atoms": 0.485, "formation_energy_eV_per_atom": -2.944, "structure_is_from": "the Materials Project"}, {"formula": "MgF2", "space_group": "P4_2/mnm", "share_of_atoms": 0.273, "formation_energy_eV_per_atom": -3.872, "structure_is_from": "the Materials Project"}, {"formula": "H2", "space_group": "I4/mmm", "share_of_atoms": 0.182, "formation_energy_eV_per_atom": -0.004, "structure_is_from": "the Materials Project"}, {"formula": "Ga", "share_of_atoms": 0.061}], "energy_above_that_mixture_meV_per_atom": 81}, "notes_on_the_results": {"notes": ["Through its 6 F, Mg shares corners with 6 Ga. Through its 1 H and 3 F, Ga shares corners with 3 Mg.", "The strongest bonds, judged by their lengths, form layers, and the shortest contact between those is H–F at 3.02 Å. Between atoms other than H it is Ga–Ga at 3.72 Å.", "No moments survive from a start with parallel spins.", "The band gap is indirect, from a point near k = (0.13, 0.13, 0) to A. The least direct gap lies at a point near k = (0, 0, 0.45). Here k is in the reciprocal axes of the conventional cell."]}, "run_times": {"relaxation_and_ground_state": ["The learned potential PET-MAD, first guess at the structure, which DFT may not use (11 atoms): 16 s on 4 vCPUs (Intel Xeon).", "r²SCAN+rVV10 single point (11 atoms, 4×4×4 k-mesh, spin-polarised): 12 s on 4 vCPUs (Intel Xeon).", "r²SCAN+rVV10 relaxation, 2 runs (11 atoms, 4×4×4 k-mesh): 7 s (2 steps) and 20 s (11 steps) on 4 vCPUs (Intel Xeon).", "r²SCAN+rVV10 relaxation (11 atoms, 336 k-points, 2 steps): 4 s on 16 vCPUs (AMD EPYC).", "r²SCAN+rVV10 single point with band energies, 3 runs (11 atoms, 4×4×4 k-mesh): from 8 s (bands at 25 k-points) to 13 s (bands at 79 k-points) on 4 vCPUs (Intel Xeon), summing to 29 s.", "Together these used 6.7 vCPU-minutes."]}}